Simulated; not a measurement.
{"material": "amorphous SiO₂/largely crystalline HfO₂ with an oxide layer of 50% Mg and 50% Rb", "family": "dipole layers between amorphous silica and largely crystalline hafnia", "design": {"dopant": "Rb", "codopant": "Mg", "share": 50}, "added_cations_1e14_per_cm2": {"Mg": 3.63, "Rb": 3.63}, "method": "Learned potentials made this structure. NEP89 quenched the two films, and PET-MAD relaxed them, and then, with every mass set to 25 u, melted the middle of the stack at 5000 K, held it at 3200 K for 4.5 ps, cooled it to 1400 K in 9 ps and then to 100 K, and relaxed it. r²SCAN at 500 eV (PAW, Γ point, dipole correction) then relaxed it for up to 12 steps, towards 0.12 eV/Å. Atoms tagged 0 stayed where the potentials put them, and those tagged 2 moved as one body. The undoped stacks' and crystalline oxides' values were calculated beforehand in the DFT code, with the same PAW files. A threshold shift is the vacuum step of a blank, which is the same stack with a layer of HfO₂, less this stack's.", "check_against_measurements": "This method missed its check: for six elements, differences between mean shifts were 0.32 V off, where 0.25 was allowed and predicting no change gives 0.44. That supports a large change's direction, and not its size. The other quantities are unchecked. No measured shift was compared for Rb.", "limits": "There is no silicon channel, gate metal or fixed charge, and the layer was put at the interface by hand. The potentials have no explicit long-range electrostatics. PET-MAD's energies favour large dipoles more than r²SCAN's do, so it probably exaggerates differences between layers. The slab's free faces can set its gap. The melt's height is fixed by an assumed volume for each oxide, which the added thickness mostly repeats.", "note": "This is one small glass. Its step scatters from glass to glass by 0.6 to 1.2 V, depending on the layer, so only the mean of many is a prediction. A state's shares are as the DFT code divides it among the atoms, and another division would give other shares.", "zero_of_the_shifts": "The blank only adds HfO₂ to HfO₂, which should shift nothing, yet its vacuum step lies 0.26 ± 0.05 V from that of the stack with no layer, for an unknown cause. So the zero of these shifts is unsure by about that much, and those from the blank were mostly more negative than the measured ones.", "threshold_shift_of_all_cells_V": {"mean": -1.329, "standard_error": 0.092, "cells": 126, "mean_from_the_stack_with_no_layer": -1.071}, "r2SCAN": {"vacuum_step_hafnia_less_silica_eV": -2.151, "slab_gap_eV": 3.022, "highest_filled_state_shares": {"O": 0.94, "Si": 0.04, "Hf": 0.0, "Mg": 0.01, "Rb": 0.0}, "lowest_empty_state_shares": {"O": 0.42, "Si": 0.0, "Hf": 0.58, "Mg": 0.0, "Rb": 0.0}, "threshold_shift_V": 1.354, "largest_force_left_eV_per_angstrom": 0.103, "dopants": {"Mg": {"effective_coordination_number": 3.84, "oxygen_bond_angstrom": 1.964, "share_of_its_oxygens_on_Si": 0.67, "share_of_its_oxygens_on_Hf": 0.33}, "Rb": {"effective_coordination_number": 6.58, "oxygen_bond_angstrom": 3.03, "share_of_its_oxygens_on_Si": 0.65, "share_of_its_oxygens_on_Hf": 0.5}}, "Si_O_Si_bridges": 42, "oxygens_on_one_Si": 12, "O_O_bonds": 0}, "structure_from_the_learned_potentials": {"cell_angstrom": [10.5, 10.5, 29.0], "elements": "O Si O O Si O O O Si O O O Si Si O O Si O O Si Si Si O O O O O O O Si Si O O Si O Si Si O Si O O O O O O O Si O O Si O Si O Si O Si O O O Si O O O Si O O Si Si O O O O O O Hf O O Hf O Hf O Hf O O Hf O O O O O O Hf O O Hf Hf O O Hf O Hf O O O O O O Hf Hf Hf O Hf O Hf Hf O Hf O O O O Hf O O O Hf Hf O O Hf O O O Hf O O Hf O O O Hf O O O Mg O Rb O O Mg Rb O Mg Rb O Mg Rb O", "tags": "11101001111001111000000001101101110011010000100011111010011010010000101122212222121121212211212111112211211111222112112211221221122212111222122111111111111111", "positions_angstrom": [[0.622, 8.351, 13.009], [3.125, 0.948, 17.67], [5.935, 6.116, 9.345], [5.727, 4.44, 7.48], [4.37, 8.396, 11.743], [9.86, 3.636, 6.08], [4.069, 10.345, 7.819], [7.494, 7.933, 10.534], [0.84, 1.662, 12.05], [6.819, 3.769, 9.793], [5.705, 7.782, 12.463], [3.89, 1.062, 5.476], [5.192, 7.603, 6.264], [7.198, 2.167, 9.858], [0.833, 4.855, 10.18], [3.191, 5.801, 9.373], [1.571, 6.124, 9.457], [2.062, 2.992, 5.829], [9.553, 6.292, 6.238], [6.739, 4.906, 8.638], [4.602, 10.347, 6.274], [10.162, 10.208, 6.706], [0.714, 2.523, 8.017], [4.682, 3.587, 5.392], [3.867, 2.398, 7.735], [8.226, 6.922, 12.834], [2.267, 0.988, 12.418], [0.279, 1.008, 5.909], [8.725, 2.049, 9.191], [8.563, 8.736, 9.56], [3.622, 2.554, 6.115], [1.379, 7.386, 10.482], [4.703, 2.103, 12.388], [7.28, 8.068, 12.119], [6.201, 0.14, 6.441], [4.479, 6.776, 9.108], [1.508, 7.414, 12.131], [0.554, 1.575, 10.45], [4.22, 1.172, 8.761], [3.432, 1.153, 10.146], [7.399, 4.626, 5.504], [4.439, 8.884, 5.566], [8.222, 4.952, 7.951], [5.248, 6.187, 5.47], [5.859, 1.427, 9.183], [1.017, 6.368, 7.946], [5.783, 4.693, 5.888], [9.318, 7.638, 8.574], [1.252, 5.83, 12.558], [0.452, 4.655, 11.762], [4.373, 9.981, 11.972], [3.762, 0.988, 11.766], [10.135, 1.116, 12.92], [8.778, 4.847, 6.405], [7.399, 1.74, 11.417], [7.301, 9.563, 6.944], [8.658, 9.953, 6.165], [1.078, 3.282, 12.338], [3.11, 7.671, 12.473], [10.303, 7.266, 7.33], [6.817, 4.7, 13.046], [10.142, 0.188, 8.26], [4.367, 7.405, 7.635], [8.322, 5.302, 13.121], [7.586, 9.566, 8.547], [0.325, 8.695, 6.676], [10.347, 1.604, 9.028], [0.586, 2.57, 6.401], [9.35, 4.689, 12.005], [6.732, 8.081, 6.542], [9.401, 9.639, 10.53], [4.367, 7.986, 10.184], [8.762, 9.37, 21.593], [5.262, 6.647, 21.792], [1.763, 8.121, 23.178], [6.849, 5.84, 16.483], [3.504, 1.726, 23.602], [0.009, 0.285, 22.072], [5.256, 4.118, 21.596], [0.009, 5.534, 22.079], [0.132, 5.266, 19.968], [5.265, 8.12, 23.183], [0.451, 6.528, 16.777], [4.69, 0.591, 17.987], [7.01, 0.283, 22.079], [0.22, 8.01, 19.525], [7.008, 1.723, 23.607], [8.934, 4.27, 17.324], [0.012, 9.416, 23.545], [1.76, 6.647, 21.79], [8.539, 6.635, 18.442], [8.858, 4.43, 19.332], [1.759, 1.397, 21.786], [8.526, 1.45, 17.085], [8.756, 2.87, 23.183], [1.712, 9.546, 19.303], [3.53, 10.102, 20.059], [8.591, 9.67, 18.253], [7.44, 3.021, 16.786], [3.671, 3.194, 19.698], [1.757, 2.869, 23.18], [7.016, 9.417, 23.556], [8.963, 5.159, 14.596], [5.553, 3.204, 17.502], [3.512, 6.977, 23.602], [6.749, 8.004, 19.824], [7.482, 2.824, 19.153], [5.566, 3.674, 19.523], [8.758, 1.047, 19.05], [1.153, 6.471, 18.565], [0.009, 1.722, 23.603], [3.51, 5.534, 22.077], [8.761, 6.647, 21.791], [3.752, 4.065, 17.092], [1.632, 3.187, 19.629], [8.759, 1.4, 21.79], [8.982, 6.317, 16.302], [10.409, 0.092, 19.97], [3.514, 9.419, 23.554], [0.014, 6.974, 23.606], [6.793, 2.909, 14.95], [8.741, 8.393, 19.629], [5.268, 9.368, 21.597], [5.26, 1.396, 21.793], [6.968, 5.216, 19.938], [8.763, 8.121, 23.18], [7.01, 5.532, 22.08], [10.107, 2.734, 19.396], [2.589, 7.748, 18.753], [3.51, 0.283, 22.076], [7.0, 4.165, 23.557], [1.766, 9.368, 21.593], [4.76, 5.356, 18.585], [5.256, 2.871, 23.182], [6.98, 0.299, 19.964], [1.975, 4.533, 18.154], [5.367, 9.639, 19.313], [8.751, 4.12, 21.599], [7.014, 6.973, 23.608], [1.757, 4.118, 21.596], [6.286, 6.675, 18.283], [0.002, 4.165, 23.553], [3.505, 4.168, 23.554], [4.15, 4.948, 15.451], [8.724, 0.33, 11.844], [7.837, 9.385, 12.878], [3.963, 4.72, 12.082], [2.047, 1.382, 18.89], [8.811, 8.02, 15.49], [6.035, 4.865, 14.927], [6.894, 9.925, 15.801], [3.042, 2.224, 16.648], [9.402, 8.431, 13.746], [2.881, 7.914, 15.634], [2.297, 10.07, 17.351], [6.491, 2.646, 12.942], [0.362, 2.478, 15.402], [5.367, 8.336, 17.749]]}, "structure_after_r2SCAN": {"cell_angstrom": [10.5, 10.5, 29.0], "elements": "O Si O O Si O O O Si O O O Si Si O O Si O O Si Si Si O O O O O O O Si Si O O Si O Si Si O Si O O O O O O O Si O O Si O Si O Si O Si O O O Si O O O Si O O Si Si O O O O O O Hf O O Hf O Hf O Hf O O Hf O O O O O O Hf O O Hf Hf O O Hf O Hf O O O O O O Hf Hf Hf O Hf O Hf Hf O Hf O O O O Hf O O O Hf Hf O O Hf O O O Hf O O Hf O O O Hf O O O Mg O Rb O O Mg Rb O Mg Rb O Mg Rb O", "tags": "11101001111001111000000001101101110011010000100011111010011010010000101122212222121121212211212111112211211111222112112211221221122212111222122111111111111111", "positions_angstrom": [[0.617, 8.297, 13.013], [3.16, 0.283, 17.485], [5.927, 6.1, 9.362], [5.727, 4.44, 7.48], [4.343, 8.333, 11.739], [9.86, 3.636, 6.08], [4.069, 10.345, 7.819], [7.485, 7.903, 10.512], [0.804, 1.634, 12.042], [6.821, 3.74, 9.776], [5.685, 7.723, 12.453], [3.89, 1.062, 5.476], [5.192, 7.603, 6.264], [7.211, 2.133, 9.797], [0.887, 4.795, 10.138], [3.2, 5.792, 9.365], [1.581, 6.098, 9.439], [2.062, 2.992, 5.829], [9.553, 6.292, 6.238], [6.739, 4.906, 8.638], [4.602, 10.347, 6.274], [10.162, 10.208, 6.706], [0.714, 2.523, 8.017], [4.682, 3.587, 5.392], [3.867, 2.398, 7.735], [8.154, 6.72, 12.761], [2.216, 0.933, 12.413], [0.279, 1.008, 5.909], [8.731, 2.063, 9.131], [8.56, 8.721, 9.55], [3.622, 2.554, 6.115], [1.348, 7.35, 10.465], [4.653, 2.024, 12.36], [7.271, 7.943, 12.095], [6.201, 0.14, 6.441], [4.479, 6.776, 9.108], [1.475, 7.354, 12.105], [0.539, 1.557, 10.448], [4.22, 1.172, 8.761], [3.416, 1.105, 10.137], [7.399, 4.626, 5.504], [4.439, 8.884, 5.566], [8.222, 4.952, 7.951], [5.248, 6.187, 5.47], [5.85, 1.418, 9.155], [1.017, 6.368, 7.946], [5.783, 4.693, 5.888], [9.318, 7.638, 8.574], [1.165, 5.783, 12.53], [0.43, 4.592, 11.693], [4.304, 9.91, 11.996], [3.704, 0.913, 11.752], [10.096, 1.098, 12.912], [8.778, 4.847, 6.405], [7.42, 1.6, 11.32], [7.301, 9.563, 6.944], [8.658, 9.953, 6.165], [1.066, 3.247, 12.323], [3.094, 7.55, 12.44], [10.303, 7.266, 7.33], [6.782, 4.462, 12.923], [10.142, 0.188, 8.26], [4.367, 7.405, 7.635], [8.278, 5.084, 12.953], [7.586, 9.566, 8.547], [0.325, 8.695, 6.676], [10.347, 1.604, 9.028], [0.586, 2.57, 6.401], [9.312, 4.585, 11.79], [6.732, 8.081, 6.542], [9.418, 9.592, 10.528], [4.362, 7.992, 10.171], [8.799, 8.643, 21.402], [5.3, 5.92, 21.601], [1.8, 7.394, 22.987], [6.888, 5.297, 16.337], [3.542, 0.998, 23.411], [0.046, -0.442, 21.881], [5.293, 3.39, 21.404], [0.046, 4.806, 21.888], [0.176, 4.562, 19.774], [5.302, 7.393, 22.991], [0.482, 5.917, 16.597], [4.727, -0.067, 17.816], [7.048, -0.444, 21.888], [0.259, 7.324, 19.326], [7.045, 0.996, 23.416], [8.95, 3.666, 17.117], [0.05, 8.689, 23.354], [1.798, 5.919, 21.599], [8.569, 5.985, 18.298], [8.891, 3.767, 19.129], [1.796, 0.67, 21.595], [8.518, 0.82, 16.852], [8.794, 2.142, 22.992], [1.749, 8.855, 19.104], [3.561, 9.417, 19.869], [8.595, 9.016, 18.036], [7.47, 2.417, 16.576], [3.694, 2.523, 19.49], [1.794, 2.142, 22.988], [7.053, 8.689, 23.364], [8.983, 4.817, 14.379], [5.588, 2.567, 17.293], [3.549, 6.25, 23.411], [6.794, 7.359, 19.659], [7.516, 2.157, 18.946], [5.595, 2.996, 19.323], [8.778, 0.388, 18.813], [1.192, 5.795, 18.371], [0.046, 0.995, 23.412], [3.547, 4.807, 21.886], [8.798, 5.92, 21.6], [3.784, 3.419, 16.903], [1.655, 2.513, 19.424], [8.796, 0.673, 21.598], [9.004, 5.811, 16.144], [10.415, -0.618, 19.768], [3.552, 8.692, 23.362], [0.051, 6.247, 23.415], [6.847, 2.514, 14.75], [8.789, 7.762, 19.432], [5.305, 8.64, 21.406], [5.298, 0.669, 21.602], [7.001, 4.532, 19.756], [8.8, 7.393, 22.988], [7.047, 4.805, 21.889], [10.136, 2.052, 19.145], [2.629, 7.061, 18.554], [3.547, -0.444, 21.885], [7.037, 3.438, 23.365], [1.804, 8.641, 21.401], [4.793, 4.68, 18.416], [5.294, 2.144, 22.99], [7.024, -0.371, 19.778], [1.998, 3.85, 17.941], [5.405, 8.972, 19.136], [8.788, 3.392, 21.407], [7.051, 6.246, 23.416], [1.794, 3.391, 21.405], [6.316, 6.025, 18.147], [0.039, 3.438, 23.361], [3.542, 3.441, 23.362], [4.147, 4.393, 15.317], [8.728, 0.214, 11.874], [7.88, 9.209, 12.905], [3.925, 4.61, 11.948], [2.07, 0.706, 18.696], [8.81, 7.55, 15.444], [6.038, 4.414, 14.804], [6.708, 9.349, 15.64], [3.098, 1.559, 16.461], [9.395, 8.17, 13.758], [2.856, 7.302, 15.464], [2.348, 9.397, 17.167], [6.48, 2.426, 12.794], [0.426, 2.148, 15.361], [5.379, 7.669, 17.596]]}, "run_times": ["melt and quench of 2 cells with the learned potential PET-MAD, 64 runs (158 atoms): 4,064 to 5,571 s each on 4 vCPUs (AMD EPYC).", "r²SCAN relaxation, 126 runs (158 atoms): 115 to 1,168 s each on 16 vCPUs (AMD EPYC, Intel Xeon).", "HSE06 single point, 4 runs (158 atoms): 514 to 966 s each on 16 vCPUs (AMD EPYC, Intel Xeon)."]}